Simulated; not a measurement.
{"formula": "Ba3CaPd2", "space_group": "C2/m", "property": "Bader charges", "method": {"name": "r²SCAN+rVV10, with Bader's analysis of the density", "program": "our DFT code", "known_error": "In our tests on over 100 crystals, our DFT code's and VASP's mean charges of an element differed by 0.01 e in the median, and by about 0.3 e at most, in perchlorates, where our DFT code's match a calculation with all the electrons."}, "notes": ["Sites are numbered by element in the order of the structure's list, and are given only where an element's atoms differ by 0.05 e or more.", "A Bader charge is not an oxidation state: in a salt it's usually smaller, and in an alloy it also counts how the atoms share the space.", "Our own script averages the atoms' charges, and gives any maximum of the density on a bond between two like atoms of a non-metal or metalloid to those atoms.", "Electrons between the atoms, as in an electride, count as an atom's unless the density has a maximum there."], "values": {"mean_charges_e": {"Ba": 0.86, "Ca": 0.94, "Pd": -1.76}, "charges_of_unlike_sites_e": {"Ba1": 0.81, "Ba2": 0.96, "Ba3": 0.82, "Pd1": -1.85, "Pd2": -1.68}, "mean_basin_volumes_Å3": {"Ba": 42.0, "Ca": 31.2, "Pd": 44.7}}, "structure": {"cell": {"a": 19.103, "b": 4.511, "c": 14.41, "beta": 127.34}, "sites": [["Ba", "4i", 0.0612, 0, 0.1968], ["Ba", "4i", 0.1794, 0, 0.5572], ["Ba", "4i", 0.3111, 0, 0.9453], ["Ca", "4i", 0.4429, 0, 0.3017], ["Pd", "4i", 0.1217, 0, 0.8606], ["Pd", "4i", 0.3746, 0, 0.622]], "relaxed_in": "r²SCAN+rVV10", "starting_structure": "a calculated one from the Alexandria database"}, "ground_state": {"method": "r²SCAN+rVV10", "program": "our DFT code", "energy_above_hull_meV_per_atom": 46, "magnetic_order": "none"}, "run_times": {"this_property": ["Our DFT code, r²SCAN+rVV10 single point with Bader charges (12 atoms, 225 k-points): 24 s on 16 vCPUs (AMD EPYC)."]}}